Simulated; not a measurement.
{"formula": "MgCrP2O7", "space_group": "P2_1/c", "property": "magnetic ground state among collinear orders", "method": {"name": "r²SCAN+U (U = 1 eV on Cr)", "program": "dft", "known_error": "On oxides and halides with a U in our tests, it told rightly whether a magnet has a net moment or is an antiferromagnet in 158 of 184, missed measured ordered moments by 0.3 μB on average, and gave an order to 10 of 11 that really have none. Its competing phases and elements may have used any of our builds. Put on one zero, their energies agreed within 0.13 meV per atom in nine of ten, but about one magnetic run in fifty ended in another state."}, "notes": ["The moments are spins alone, and a site's is that within a sphere whose radius is about 0.4 of its atom's shortest bond.", "In our tests on oxides, the gap in r²SCAN with a U missed measured ones by 0.5 eV on average, and was about as often too wide as too narrow."], "caution": "Some of these results are doubtful; see the notes after them.", "values": {"magnetic_order": "antiferromagnetic", "kind_of_order_is_decided_in_this_method": true, "net_moment_μB_per_formula_unit": 0.0, "site_moments_μB": {"Cr": [3.13, -3.13]}, "list_of_orders": [{"order": "spins opposed in all of the Cr–Cr pairs at 3.46 Å, none at 4.87 Å, all at 5.54 Å and all at 5.59 Å", "energy_meV_per_magnetic_atom": -0.5}, {"order": "the ground state's order (spins opposed in all of the Cr–Cr pairs at 3.46 Å, all at 4.87 Å, none at 5.54 Å and all at 5.59 Å)", "energy_meV_per_magnetic_atom": -0.5}, {"order": "spins opposed in all of the Cr–Cr pairs at 3.46 Å, none at 4.87 Å, half at 5.54 Å and half at 5.59 Å", "energy_meV_per_magnetic_atom": -0.4}, {"order": "spins opposed in all of the Cr–Cr pairs at 3.46 Å, all at 4.87 Å, half at 5.54 Å and half at 5.59 Å", "energy_meV_per_magnetic_atom": -0.3}, {"order": "parallel spins", "energy_meV_per_magnetic_atom": 0}]}, "structure": {"cell": {"a": 7.008, "b": 8.312, "c": 9.265, "beta": 109.88}, "sites": [["Mg", "4e", 0.1875, 0.0676, 0.3143], ["Cr", "4e", 0.2595, 0.0623, 0.8886], ["P", "4e", 0.0403, 0.7273, 0.9722], ["P", "4e", 0.4302, 0.7428, 0.2492], ["O", "4e", -0.0025, 0.5878, 0.8621], ["O", "4e", 0.0445, 0.6116, 0.3919], ["O", "4e", 0.1105, 0.2413, 0.4409], ["O", "4e", 0.2576, 0.6881, 0.0917], ["O", "4e", 0.3727, 0.5978, 0.7965], ["O", "4e", 0.3787, 0.2487, 0.2961], ["O", "4e", 0.4476, 0.6096, 0.3654]], "relaxed_in": "r²SCAN+U (U = 1 eV on Cr)", "starting_structure": "a calculated one from the Materials Project"}, "ground_state": {"method": "r²SCAN+U", "program": "dft", "energy_above_hull_meV_per_atom": 39}, "notes_on_the_results": {"notes": ["By their coarse meshes of k-points, the list's energies can be several meV off.", "The lowest orders that were compared lie within 1 meV per magnetic atom of each other, so in this method the crystal would order only below about 10 K, if at all, unless other pairs of spins couple more strongly.", "Another structure of this formula, one from the Materials Project in space group P-1, lies 28 meV per atom below the crystal.", "Spins are opposed in all of the Cr–Cr pairs at 3.46 Å and in all at 4.87 Å. The spins form alternating (110) layers, 1.9 to 3.2 Å apart.", "This is the lowest state found from 13 collinear starts. The list's distances and energies, per Cr, are from rougher runs with fewer k-points, on the structure relaxed from parallel spins. With the full k-points, and relaxed only where that promised a gain, this state lies 0.5 meV per Cr below parallel spins. Relaxing this order promised next to no gain, so its structure is the one to which the parallel start relaxed. The list leaves out further states, from −0.2 up.", "The electrons with a U may settle in several states, and this is the lowest that a search found in this cell."]}}